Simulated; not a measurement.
{"what": "Modifying a surface, as before an etch: H replaced by Br, on diamond(100)-(2×1), with one H on each dimer atom", "coverage": "8 exchanges in the cell, which is 7.9 per nm², or 1/2 for each (1×1) cell of the unreconstructed face", "series": "The coverage changes, through 1, 4, 8, 12 and 16 in the cell.", "method": "Plane-wave PAW DFT in our DFT code, with a smooth cutoff centred on 570 eV, a Γ-centred 3×3 mesh, a dipole correction, and Gaussian smearing of 0.02 eV, extrapolated to zero. Slabs and gases were relaxed in r²SCAN+rVV10. RPBE, rev-vdW-DF2 and HSE06 are single points on the r²SCAN+rVV10 structures and lattice, and of those only rev-vdW-DF2 has dispersion. The cell keeps the untreated lattice, so a modified layer can be strained. Energies have no zero-point, thermal or spin–orbit terms, and none is a barrier. Each slab's energy had a search for lower electronic states, spin-polarised ones included (a lighter one in HSE06). Each gas is the lowest of a few shapes, in each functional's own lowest spin, which needn't be the measured ground state.", "starting_surface": "C₁₂₈H₃₂, over 101.2 Å². The slab was cut from the bulk crystal, with 8 atomic layers and a back of H-ended dimers. The lowest 3 layers and their H are held.", "search": "Basin hopping with short anneals, on the learned potentials PET-MAD-XS and PET-MAD-S (1.6), which have no spin, tried 14,017 structures, with the added atoms on the surface, in its bonds and beneath it. The lowest structures at a lower coverage (repeated at other sites), at a neighbouring coverage (after a further search) and with other added elements were also tried here, first on a learned potential. The surface's own atoms could move, but none was added or lost beyond the exchange, which fixes only the net composition. A structure didn't count if a molecule had come off (but for a hydride that hydrogen bonds hold), if two like added atoms had bonded, if one lay among the held atoms, or if it stood over 6 Å above the starting top. DFT calculated 4 of them and relaxed 2, with PET-MAD-S choosing the optimiser's steps. The lowest in this cell needn't be the real surface's form, nor one that it can reach.", "known_errors": "This kind's check against measurements passed for structures, and missed for energies and levels. In r²SCAN+rVV10, 25 bond lengths of adatoms on metals, Si and Ge were off by a mean 1.3% (0.03 Å), and the commonest site was right in all 30 layers, though for I on Ni(100) the lowest structure was a rebuilt one, and not the measured overlayer. It overbound H, O, Cl and I on metals by a mean 12% of the bond to the free atom (0.41 eV in 14 cases, against a mark of 8%), and by 28% in the four with a halogen. On those 14, rev-vdW-DF2 erred by 12% and RPBE by 5%. They take the lowest calculated coverage, which can be below the measured one. In r²SCAN+rVV10, eight changes of a work function, ionisation energy or electron affinity were off by a mean 38% (0.51 eV, against a mark of 25%), and 11 of 12 measured signs were right. The largest error was 87% (2.6 eV), for O on diamond, where the search found a rebuilt layer that the real surface needn't have. No binding energy was checked on a semiconductor. Against nine measured enthalpies of reactions among main-group gases, the bare electronic energies were off by a mean 2% (0.16 eV) in r²SCAN+rVV10, 8% in RPBE, 5% in rev-vdW-DF2 and 2% in HSE06. Against four of tungsten's fluorides, which also lack spin–orbit coupling, r²SCAN+rVV10 overbound by a mean 7% (0.9 eV). Removal energies haven't been checked against measurements, and aren't etch rates. They can jump by several eV between coverages, with how well the hole heals. Of about 1,600 whose remaining atoms another calculation also reached, a fifth were over 10% lower with the rest in its lowest known form. RPBE's removal energies can be far below the others'. In one test each on Si, TiN and HfO₂, relaxing the slabs in RPBE at its own volume raised them by 1, 5 and 19% (up to 0.65 eV), which closed under a fifth of that difference. A second search, twice as hard and from another seed, ended over 0.05 eV a cell above or below the first in 3 of 78 plain overlayers, and in 33 of 76 rebuilt layers. Those 33 differed by a median 3% of the mean reaction energy (0.04 eV), and four by over 10%. On the same structures and one k-point, VASP differed from our DFT code by a mean 0.7% in both 173 reaction energies (0.01 eV) and 100 removal energies (0.03 eV).", "lowest_structure_in_r²SCAN+rVV10": "The added atoms lie on the surface, and break none of its back bonds.", "reaction_energies_eV (negative is downhill)": [{"reaction": "H(surface) + HBr(g) → Br(surface) + H₂(g)", "mean_from_the_starting_surface": {"r²SCAN+rVV10": 0.78, "RPBE": 1.3, "rev-vdW-DF2": 0.73, "HSE06": 1.15}, "methods_on_its_sign": "they agree", "mean_from_4_to_8_in_the_cell": {"r²SCAN+rVV10": 1.01, "RPBE": 1.61, "rev-vdW-DF2": 0.96, "HSE06": 1.4}}, {"reaction": "H(surface) + 1/2 Br₂(g) → Br(surface) + 1/2 H₂(g)", "mean_from_the_starting_surface": {"r²SCAN+rVV10": 0.26, "RPBE": 0.82, "rev-vdW-DF2": 0.29, "HSE06": 0.6}, "methods_on_its_sign": "they agree"}], "taking_off_an_atom": {"about": "The energy to take one atom of the surface into the gas, alone or with ligands from within 5 Å. PET-MAD-S ranked up to 12 unlike atoms that have enough within that reach, mostly with only their own and the nearest others, and DFT relaxed what the easiest of those left behind. That had no further search, so each value is an upper bound on its reaction's energy in this cell. A lone atom was taken from a modified site. Bonds and moves are net changes, since a like atom can drop into the hole. Only these products were tried.", "from_this_surface": [{"leaves_as": "CBr(g)", "its_unpaired_electrons_in_r²SCAN+rVV10": 1, "energy_eV": {"r²SCAN+rVV10": 9.01, "RPBE": 7.47, "rev-vdW-DF2": 8.92, "HSE06": 9.06}, "methods_on_the_sign": "they agree", "bonds_cut": {"C–C": 3}, "its_ligands": "It had 1 of its 1 ligand already.", "atoms_tried": 4, "largest_move_of_the_rest_Å": 0.43}, {"leaves_as": "CBr₂(g)", "its_unpaired_electrons_in_r²SCAN+rVV10": 0, "energy_eV": {"r²SCAN+rVV10": 8.42, "RPBE": 6.27, "rev-vdW-DF2": 8.3, "HSE06": 8.17}, "methods_on_the_sign": "they agree", "bonds_cut": {"C–C": 3, "C–H": 1, "C–Br": 2}, "net_bonds_gained_by_the_rest": {"C–H": 1}, "its_ligands": "It had none of its 2 ligands, and took 2 from other atoms.", "atoms_tried": 4, "largest_move_of_the_rest_Å": 2.47}, {"leaves_as": "CBr₄(g)", "its_unpaired_electrons_in_r²SCAN+rVV10": 0, "energy_eV": {"r²SCAN+rVV10": 9.06, "RPBE": 6.02, "rev-vdW-DF2": 8.88, "HSE06": 8.19}, "methods_on_the_sign": "they agree", "bonds_cut": {"C–C": 3, "C–H": 1, "C–Br": 4}, "net_bonds_gained_by_the_rest": {"C–H": 1}, "its_ligands": "It had none of its 4 ligands, and took 4 from other atoms.", "atoms_tried": 3, "largest_move_of_the_rest_Å": 2.49}], "from_the_starting_surface": [{"leaves_as": "CH(g)", "its_unpaired_electrons_in_r²SCAN+rVV10": 1, "energy_eV": {"r²SCAN+rVV10": 10.74, "RPBE": 10.02, "rev-vdW-DF2": 10.79, "HSE06": 11.13}, "methods_on_the_sign": "they agree", "bonds_cut": {"C–C": 3}, "its_ligands": "It had 1 of its 1 ligand already.", "atoms_tried": 3, "largest_move_of_the_rest_Å": 0.38}]}, "the_modified_layer": {"about": "All in r²SCAN+rVV10, as means over each group. For the surface's own atoms, two numbers are the values before and after the modification. Bonds are judged by distance. A back bond joins two of the starting surface's atoms, other than H and terminal groups, and counts as broken once it's 25% longer or another atom has gone into it. ICOHP (more negative for a stronger covalent bond, and not a bond energy) and the bond order ICOBI come from our DFT code's own, still provisional projection, and compare only between bonds of the same elements. Bader's charges are left out where their basins are in doubt. Löwdin's depend on the projection, and show only trends.", "added_atoms": [{"atoms": "8 Br, bonded to 1 C", "height_over_those_Å": 1.88, "Bader_charge_e": -0.12, "Löwdin_charge_e": 0.0, "Br–C": {"length_Å": 1.96, "ICOHP_eV": -6.61, "ICOBI": 0.94}}], "lowest_and_highest_added_atom_over_the_starting_top_Å": [0.85, 0.87], "mean_distance_to_the_nearest_like_added_atom_Å": {"Br": 3.45}, "the_surface's_atoms": [{"atoms": "8 C, bonded to 1 Br of the added atoms", "rise_Å": 0.0, "Bader_charge_e": [0.01, -0.02], "change_of_Löwdin_charge_e": 0.14, "back_bonds_an_atom": {"before": 3.0, "kept": 3.0}, "kept_back_bonds": {"to": "C", "length_Å": [1.566, 1.565], "ICOHP_eV": [-10.07, -10.16], "ICOBI": [0.961, 0.952]}}], "broken_back_bonds_in_the_cell": 0}, "levels_eV": {"about": "The edges are the highest filled and lowest empty levels on the mesh, from the vacuum over the top face. The whole slab's are often states of its untreated back, so the upper half's take only levels with a third or more of their weight above about the starting slab's middle, and can jump by 1 eV or more as a level crosses that share. They are a thin slab's, which may be surface states, and aren't the bulk's ionisation energy or electron affinity.", "edges": {"r²SCAN+rVV10": {"before": {"whole_slab": [-4.39, -0.44], "upper_half": [-4.39, -0.44]}, "after": {"whole_slab": [-6.24, -2.5], "upper_half": [-6.24, -2.07]}}, "HSE06": {"before": {"whole_slab": [-4.87, -0.55], "upper_half": [-4.87, -0.55]}, "after": {"whole_slab": [-6.72, -2.62], "upper_half": [-6.72, -1.7]}}}, "rise_of_the_vacuum_level_over_the_held_atoms'_potential": {"r²SCAN+rVV10": 2.07, "RPBE": 1.94, "rev-vdW-DF2": 1.89, "HSE06": 2.07}}, "other_structures": {"others_that_r²SCAN+rVV10_relaxed_to_within_0.01_to_0.2_eV_a_cell": 0}, "structure": {"about": "Relaxed in r²SCAN+rVV10, in Cartesian Å, and without its 80 deepest atoms.", "cell": [[10.062, 0.0, 0.0], [0.0, 10.062, 0.0], [0.0, 0.0, 28.0]], "added": ["Br 2.52 3.85 11.00", "Br 2.52 8.88 11.00", "Br 7.55 3.85 11.00", "Br 7.55 8.88 11.00", "Br 5.03 6.22 10.98", "Br 5.03 1.18 10.98", "Br 0.00 6.22 10.98", "Br 0.00 1.18 10.98"], "others": ["H 5.03 3.76 10.10", "H 0.00 3.76 10.10", "H 5.03 8.79 10.10", "H 0.00 8.79 10.10", "H 2.52 6.31 10.08", "H 7.55 6.31 10.08", "H 2.52 1.28 10.08", "H 7.55 1.28 10.08", "C 7.55 8.34 9.12", "C 7.55 3.31 9.12", "C 2.52 8.34 9.12", "C 2.52 3.31 9.12", "C 5.03 6.78 9.10", "C 0.00 1.75 9.10", "C 0.00 6.78 9.10", "C 5.03 1.75 9.10", "C 5.03 3.36 9.10", "C 0.00 3.36 9.10", "C 5.03 8.39 9.10", "C 0.00 8.39 9.10", "C 7.55 6.74 9.08", "C 2.52 6.74 9.08", "C 7.55 1.71 9.08", "C 2.52 1.71 9.08", "C 6.29 3.71 8.31", "C 3.77 3.71 8.31", "C 6.29 8.74 8.31", "C 8.80 3.71 8.31", "C 1.26 3.71 8.31", "C 3.77 8.74 8.31", "C 8.80 8.74 8.31", "C 1.26 8.74 8.31", "C 6.29 6.40 8.29", "C 3.77 6.40 8.29", "C 6.29 1.37 8.29", "C 8.80 6.40 8.29", "C 1.26 6.40 8.29", "C 3.77 1.37 8.29", "C 8.80 1.37 8.29", "C 1.26 1.37 8.29", "C 6.29 5.04 7.50", "C 3.77 5.04 7.50", "C 8.80 5.04 7.50", "C 1.26 5.04 7.50", "C 6.29 0.01 7.50", "C 3.77 0.01 7.50", "C 8.80 0.01 7.50", "C 1.26 0.01 7.50", "C 6.29 7.59 7.31", "C 6.29 2.56 7.31", "C 3.77 7.59 7.31", "C 8.80 7.59 7.31", "C 8.80 2.56 7.31", "C 1.26 7.59 7.31", "C 1.26 2.56 7.31", "C 3.77 2.56 7.31", "C 5.03 5.04 6.57", "C 7.55 5.04 6.57", "C 2.52 5.04 6.57", "C 5.03 0.01 6.57", "C 7.55 0.01 6.57", "C 0.00 5.04 6.57", "C 2.52 0.01 6.57", "C 0.00 0.01 6.57", "C 5.03 7.59 6.46", "C 5.03 2.56 6.46", "C 7.55 7.58 6.46", "C 7.55 2.55 6.46", "C 2.52 7.58 6.46", "C 2.52 2.55 6.46", "C 0.00 7.59 6.46", "C 0.00 2.56 6.46"]}, "run_times": ["r²SCAN+rVV10 relaxation of the starting surface in our DFT code, with other functionals' single points (160 atoms): 915 s on 16 vCPUs (Intel Xeon).", "r²SCAN+rVV10 relaxations of a gas in our DFT code, with other functionals' single points, 7 runs (2 to 5 atoms): 29 to 1,543 s each on 8 vCPUs (AMD EPYC, AMD EPYC 9755).", "relaxations with the treatment undone, on the learned potential PET-MAD-S (1.6): 187 s on 16 vCPUs (Intel Xeon 6975P-C).", "r²SCAN+rVV10 relaxations of the surfaces that products leave behind, in our DFT code, with other functionals' single points, 3 runs (158 atoms): 2,855 to 9,139 s each on 16 vCPUs (AMD EPYC 9755, Intel Xeon).", "HSE06 single points in our DFT code, from r²SCAN+rVV10's states, 3 runs (158 atoms): 60 to 153 s each on one H100.", "a look for atoms to remove, on the learned potential PET-MAD-S (1.6): 74 s on 16 vCPUs (Intel Xeon).", "basin hopping on the learned potentials PET-MAD-XS and PET-MAD-S (1.6), 3 runs (160 atoms): 4,022 to 6,996 s each on 16 vCPUs (AMD EPYC, Intel Xeon).", "r²SCAN+rVV10 relaxations of a coverage's candidates in our DFT code, with other functionals' single points (160 atoms): 1,092 s on 16 vCPUs (AMD EPYC).", "relaxations with a learned potential, and not DFT, 2 runs (160 atoms): 1 to 3 s each on one shared H100."]}